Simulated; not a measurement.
{"formula": "MnBr2·4H2O", "space_group": "P2_1/c", "property": "relaxed structure and formation energy", "method": {"name": "r²SCAN+U+rVV10 (U = 1.7 eV on Mn)", "program": "dft", "known_error": "On molecular and organic crystals with hydrogen in our tests, none with a Hubbard U, it put 14 formation energies 0.1 eV per atom below their measured enthalpies, and made volumes 5% too small, on average. Its competing phases and elements may have used any of our builds. Put on one zero, their energies agreed within 0.13 meV per atom in nine of ten, but about one magnetic run in fifty ended in another state."}, "notes": ["The hull is built from a list of measured and predicted phases of these elements, in the same method. Most of those were relaxed by a learned potential and then loosely by DFT, which in a few left the potential's cell as it was.", "The energies of the metals with a U, and of O₂, F₂ and Cl₂, each have a shift that is fitted to measured formation enthalpies.", "The formation energy leaves out zero-point energy, which matters with so much hydrogen.", "A label such as O1 counts that element's sites, in the structure's order.", "Our list of phases has no other structure of this formula, so none was compared.", "In our tests on oxides of divalent Mn or Ni, the gap in r²SCAN with a U was mostly too narrow, by up to 1.8 eV.", "r²SCAN+U+rVV10 can choose the wrong magnetic order, or give one to a crystal that really has none."], "caution": "Some of these results are doubtful; see the notes after them.", "values": {"formation_energy_eV_per_atom": -1.139, "energy_above_hull_meV_per_atom": 0, "band_gap_eV": 4.12, "gap_is_direct": false, "least_direct_gap_eV": 4.15, "density_g_per_cm3": 2.83, "volume_Å3_per_atom": 11.23, "magnetic_order": "antiferromagnetic", "kind_of_order_is_decided_in_this_method": false, "net_moment_μB_per_formula_unit": 0.0, "dimensions_of_bonding": 0, "is_polar": false, "nearest_neighbours_Å": {"O–H": 0.97, "Mn–O": 2.16, "H–Br": 2.29}, "neighbours": {"Mn": "4 O at 2.16 to 2.24 Å and 2 Br at 2.63 and 2.67 Å [MnO₄Br₂ octahedron, angles 81 to 96°]", "O1, O2, O3 and O4": "2 H at 0.97 to 0.98 Å (103 to 109° apart) and 1 Mn at 2.16 to 2.24 Å", "H1, H2, H3, H4 and H7": "1 O at 0.97 to 0.98 Å, facing 1 Br at 2.29 to 2.43 Å (O–H···Br 147 to 172°)", "H5 and H8": "1 O at 0.98 Å, facing 1 O at 1.84 to 1.90 Å (O–H···O 174 to 176°)", "H6": "1 O at 0.97 Å, facing 1 Br at 2.56 Å (O–H···Br 159°)", "Br1 and Br2": "1 H at 2.29 to 2.31 Å (bonded to another atom) and 1 Mn at 2.63 to 2.67 Å"}, "lowest_mixture_of_other_formulas": [{"formula": "MnBr2·2H2O", "space_group": "C2/m", "share_of_atoms": 0.6, "formation_energy_eV_per_atom": -1.158, "structure_is_from": "the Materials Project"}, {"formula": "H2O", "space_group": "R-3", "share_of_atoms": 0.4, "formation_energy_eV_per_atom": -1.085, "structure_is_from": "the Materials Project"}], "energy_above_that_mixture_meV_per_atom": -10}, "measured": ["Measured: formation enthalpy -380.1 kcal/mol for MnBr2(H2O)4 (298 K).", "Measured: formation enthalpy -367.5 kcal/mol for MnBr2(H2O)4 (298 K)."], "structure": {"cell": {"a": 6.191, "b": 9.552, "c": 12.159, "beta": 110.38}, "sites": [["Mn", "4e", 0.2524, 0.1602, 0.2384], ["O", "4e", 0.0414, 0.6134, 0.1994], ["O", "4e", 0.1681, 0.5326, 0.6402], ["O", "4e", 0.4769, 0.7235, 0.3309], ["O", "4e", 0.4875, 0.0211, 0.3666], ["H", "4e", 0.0089, 0.6495, 0.1195], ["H", "4e", 0.0134, 0.5696, 0.6024], ["H", "4e", 0.0617, 0.513, 0.1906], ["H", "4e", 0.2714, 0.5786, 0.6068], ["H", "4e", 0.3209, 0.6878, 0.2888], ["H", "4e", 0.3795, 0.5463, 0.0658], ["H", "4e", 0.4881, 0.1956, 0.087], ["H", "4e", 0.4904, 0.5798, 0.8539], ["Br", "4e", 0.0363, 0.6902, 0.9375], ["Br", "4e", 0.3549, 0.1349, 0.8923]], "relaxed_in": "r²SCAN+U+rVV10 (U = 1.7 eV on Mn)", "before_relaxation": {"source": "a calculated one from the Materials Project", "space_group": "P2_1/c", "cell": {"a": 6.191, "b": 9.667, "c": 12.176, "beta": 110.74}, "sites": [["Mn", "4e", 0.2503, 0.1656, 0.2357], ["O", "4e", 0.0442, 0.6176, 0.2034], ["O", "4e", 0.1719, 0.5225, 0.6349], ["O", "4e", 0.4786, 0.7315, 0.3327], ["O", "4e", 0.4875, 0.0282, 0.3633], ["H", "4e", 0.0099, 0.648, 0.1218], ["H", "4e", 0.0207, 0.5649, 0.5984], ["H", "4e", 0.0743, 0.5185, 0.2014], ["H", "4e", 0.2836, 0.5707, 0.6085], ["H", "4e", 0.3214, 0.6964, 0.2908], ["H", "4e", 0.3795, 0.5545, 0.0687], ["H", "4e", 0.4838, 0.2048, 0.0847], ["H", "4e", 0.4901, 0.5721, 0.8523], ["Br", "4e", 0.0362, 0.686, 0.9398], ["Br", "4e", 0.3503, 0.1343, 0.8907]]}}, "notes_on_the_results": {"notes": ["DFT reaches this structure both by itself and after a learned potential has taken the relaxation's first steps. No distortion of lower symmetry was looked for, except any that an order of spins or orbitals brings, so the crystal may be unstable against one.", "The lowest orders that were compared lie within 1 meV per magnetic atom of each other, so in this method the crystal would order only below about 10 K, if at all, unless other pairs of spins couple more strongly.", "The strongest bonds, judged by their lengths, form separate MnO₄H₈Br₂ groups, and the shortest contact between those is O–H at 1.84 Å. Between atoms other than H it is O–O at 2.82 Å.", "The formation energy is relative to Mn's fitted energy, O₂'s fitted energy, H₂ molecules and solid Br₂.", "The relaxed crystal is itself among the listed phases, one from the Materials Project, and the Materials Project or the COD lists a sample in its space group.", "The magnetic order is undecided, since the lowest states are too close to rank with confidence.", "The gap depends on the order: in r²SCAN+U+rVV10 and on the same k-points, another state, with a net moment of 2.5 μB per formula unit, has a gap that is 0.22 eV narrower.", "Occupations of the d shells' natural orbitals, out of 1 for each spin, with U = 1.7 eV on Mn: Mn, majority 1.00 × 3, 0.99 × 2 and minority 0.09, 0.08, 0.02 × 2, 0.01.", "The band gap is indirect, from the zone-boundary point k = (0.5, 0, 0) to Γ. The least direct gap lies at Γ. Here k is in the reciprocal axes of the conventional cell."]}, "run_times": {"relaxation_and_ground_state": ["The learned potential PET-OMat, first guess at the structure, which DFT may not use (60 atoms): 20 s on 4 vCPUs (AMD EPYC).", "r²SCAN+U+rVV10 single point, 17 runs (spin-polarised): from 9 s (60 atoms, 16 k-points, light settings) to 56 s (120 atoms, 8 k-points, light settings) on 16 vCPUs, summing to 7.4 min.", "r²SCAN+U+rVV10 relaxation, 5 runs (60 atoms, spin-polarised): from 32 s (12 k-points, 4 steps) to 2.9 min (60 k-points, 2 steps) on 16 vCPUs, summing to 5.9 min.", "r²SCAN+U+rVV10 single point with band energies, 2 runs (60 atoms, 60 k-points, spin-polarised): 2.1 min (bands at 26 k-points) and 2.1 min (bands at 58 k-points) on 16 vCPUs.", "Together these used 4.7 vCPU-hours."]}}